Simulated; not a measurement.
{"formula": "Cu3VTe3Se", "space_group": "R3m", "property": "elastic stiffness", "method": {"name": "r²SCAN, from the stresses under strains of about 1% with the atoms relaxed, at 0 K", "program": "dft", "known_error": "In our tests of r²SCAN on semiconductors and insulators without moments, the bulk modulus was typically 6% from the measured one (167 crystals), and the shear modulus 4%, mostly too high (57)."}, "notes": ["The constants are the independent ones, in Voigt's notation, with x along a and y in the plane of a and b.", "The first three moduli are a polycrystal's, as Hill's means of Reuss's and Voigt's bounds, and they give the sound speeds and the Debye temperature. The hydrostatic bulk modulus is a single crystal's, in the limit of zero pressure. The minimum conductivity is Cahill's estimate of what vibrations alone would carry in the same solid fully disordered, at high temperature, and isn't the crystal's.", "An elastically stable crystal can still have unstable vibrations.", "The values leave out spin–orbit coupling.", "The remaining notes are on the crystal's structure and ground state.", "r²SCAN puts Cu's and Ag's filled d levels too high, so such a compound's gap is typically 0.6 to 1.1 eV too narrow, and can close."], "values": {"bulk_modulus_GPa": 35.5, "shear_modulus_GPa": 21.7, "young_modulus_GPa": 54.1, "poisson_ratio": 0.25, "elastically_stable": true, "elastic_constants_GPa": {"C11": 68.5, "C12": 22.9, "C13": 19.7, "C33": 59.3, "C44": 20.7, "C14": 0.6}, "density_g_per_cm3": 5.9, "hydrostatic_bulk_modulus_GPa": 35.4, "bulk_modulus_bounds_GPa": [35.4, 35.7], "shear_modulus_bounds_GPa": [21.7, 21.8], "universal_anisotropy_index": 0.04, "bulk_over_shear_modulus": 1.64, "young_moduli_along_x_y_z_GPa": [57.6, 57.6, 50.8], "linear_compressibilities_along_x_y_z_per_TPa": [8.53, 8.53, 11.2], "longitudinal_sound_speed_km_per_s": 3.31, "transverse_sound_speed_km_per_s": 1.92, "mean_sound_speed_km_per_s": 2.13, "debye_temperature_K": 217, "minimum_lattice_thermal_conductivity_W_per_m_K": 0.47}, "structure": {"cell": {"a": 8.174, "c": 10.265}, "sites": [["Cu", "9b", 0.1638, 0.8362, 0], ["V", "3a", 0, 0, 0.1662], ["Te", "9b", 0.1704, 0.8296, 0.2496], ["Se", "3a", 0, 0, 0.9379]], "relaxed_in": "r²SCAN", "starting_structure": "a calculated one from the Materials Project"}, "ground_state": {"method": "r²SCAN", "program": "dft", "energy_above_hull_meV_per_atom": 2, "magnetic_order": "none"}, "run_times": {"this_property": ["r²SCAN relaxation in a fixed cell for the elastic constants, 5 runs (8 atoms, 256 k-points): from 14 s (2 steps) to 44 s (4 steps) on 16 vCPUs (AMD EPYC), summing to 2.7 min."]}}